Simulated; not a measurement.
{"formula": "Lu6Ni2Ga", "space_group": "Immm", "property": "electric field gradients and quadrupole couplings", "method": {"name": "r²SCAN", "program": "our DFT code", "known_error": "In our tests on 74 crystals, 83 quadrupole couplings of various elements lay typically 10% from the measured ones, and within 25% four times in five, though small ones can be far off."}, "notes": ["The gradients are for atoms at rest. Vzz is the tensor's principal value of largest size. A coupling is the size of eQVzz/h, for the isotope's tabulated quadrupole moment Q (Stone, IAEA, INDC(NDS)-0833, 2021). A site's number counts its element's sites in the structure's order.", "Spin–orbit coupling is left out, which can move the gradients at and beside Lu. In our tests it moved some heavy elements' by next to nothing, and Bi's in Bi₂Se₃ by over half."], "caution": "Some of these results are doubtful; see the notes after them.", "values": {"sites": {"Lu1": {"Vzz_1e21_V_per_m2": 10.6, "asymmetry": 0.92, "isotope": "175Lu", "quadrupole_coupling_size_MHz": 891, "highest_NQR_line_MHz": 173}, "Lu2": {"Vzz_1e21_V_per_m2": -2.36, "asymmetry": 0.26, "isotope": "175Lu", "quadrupole_coupling_size_MHz": 199, "highest_NQR_line_MHz": 42.5}, "Lu3": {"Vzz_1e21_V_per_m2": -20.5, "asymmetry": 0.22, "isotope": "175Lu", "quadrupole_coupling_size_MHz": 1734, "highest_NQR_line_MHz": 370}, "Ni1": {"Vzz_1e21_V_per_m2": 7.16, "asymmetry": 0.56, "isotope": "61Ni", "quadrupole_coupling_size_MHz": 28.0, "highest_NQR_line_MHz": 14.7}, "Ni2": {"Vzz_1e21_V_per_m2": -4.46, "asymmetry": 0.62, "isotope": "61Ni", "quadrupole_coupling_size_MHz": 17.5, "highest_NQR_line_MHz": 9.28}, "Ga1": {"Vzz_1e21_V_per_m2": -2.4, "asymmetry": 0.88, "Vzz_axis": "along c", "isotope": "69Ga", "quadrupole_coupling_size_MHz": 9.91, "highest_NQR_line_MHz": 5.56}, "Ga2": {"Vzz_1e21_V_per_m2": 2.87, "asymmetry": 0.34, "Vzz_axis": "along b (towards a neighbouring Ni)", "isotope": "69Ga", "quadrupole_coupling_size_MHz": 11.9, "highest_NQR_line_MHz": 6.05}}}, "structure": {"cell": {"a": 9.072, "b": 9.244, "c": 9.605}, "sites": [["Lu", "8l", 0, 0.3018, 0.2372], ["Lu", "8m", 0.1966, 0, 0.1735], ["Lu", "8n", 0.2815, 0.3191, 0], ["Ni", "4g", 0, 0.1497, 0], ["Ni", "4i", 0, 0, 0.3787], ["Ga", "2b", 0, 0.5, 0.5], ["Ga", "2d", 0.5, 0, 0.5]], "relaxed_in": "r²SCAN", "starting_structure": "a calculated one from the Materials Project"}, "ground_state": {"method": "r²SCAN", "program": "our DFT code", "energy_above_hull_meV_per_atom": 0, "magnetic_order": "none"}, "notes_on_the_results": {"notes": ["By Löwdin's projections, Ga1's p orbital along the axis of Vzz holds 0.94 electrons, and the two across it 0.91 each on average; Ga2's p orbital along the axis of Vzz holds 0.84 electrons, and the two across it 0.89 each on average. These counts move charge from anions to cations, so they compare only between sites with like neighbours, and to about 0.03 electron. In our tests an imbalance of under 0.2 electron followed the gradient poorly.", "The gradient at Ni1 and Ni2 is less sure than the known error says. In our repeats of gradients over 0.3 × 10²¹ V/m² that passed our other checks, our DFT code's and VASP's sizes differed by over a quarter at 17 of 48 sites of Ni and 12 of 44 of Ir, against 4% of all others.", "At Lu1, Lu2, Lu3, Ni1 and Ni2, a coarser mesh of k-points may change the gradient by up to a quarter, or by 0.04 × 10²¹ V/m² where it is small.", "Where the asymmetry is near 1, Vzz's sign and axis say little."]}, "run_times": {"this_property": ["Our DFT code, r²SCAN single point with electric field gradients, 2 runs (18 atoms): 26 s (6×6×6 k-mesh) and 61 s (500 k-points) on 16 vCPUs (AMD EPYC).", "Our DFT code, r²SCAN single point (18 atoms, 6×6×6 k-mesh): 37 s on 16 vCPUs (AMD EPYC).", "Together these used 33 vCPU-minutes."]}}